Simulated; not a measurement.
{"formula": "CaZrIr2", "space_group": "P4/mmm", "property": "electric field gradients and quadrupole couplings", "method": {"name": "r²SCAN", "program": "dft", "known_error": "These runs use's own PAW data, which differ from the ground state's."}, "notes": ["The gradients are for atoms at rest. Vzz is the tensor's principal value of largest size. A coupling is the size of eQVzz/h, for the isotope's tabulated quadrupole moment Q (Stone, IAEA, INDC(NDS)-0833, 2021).", "Spin–orbit coupling is left out, which can move the gradients at and beside Ir. In our tests it moved some heavy elements' by next to nothing, and Bi's in Bi₂Se₃ by over half."], "caution": "Some of these results are doubtful; see the notes after them.", "structure": {"cell": {"a": 3.243, "c": 7.16}, "sites": [["Ca", "1a", 0, 0, 0], ["Zr", "1b", 0, 0, 0.5], ["Ir", "2h", 0.5, 0.5, 0.2823]], "relaxed_in": "r²SCAN", "starting_structure": "a calculated one from the Alexandria database"}, "values": {"sites": {"Ca": {"Vzz_1e21_V_per_m2": -2.2, "asymmetry": 0.0, "isotope": "43Ca", "quadrupole_coupling_size_MHz": 2.17, "highest_NQR_line_MHz": 0.466}, "Zr": {"Vzz_1e21_V_per_m2": -0.91, "asymmetry": 0.0, "isotope": "91Zr", "quadrupole_coupling_size_MHz": 3.87, "highest_NQR_line_MHz": 1.16}, "Ir": {"Vzz_1e21_V_per_m2": 7.47, "asymmetry": 0.0, "Vzz_axis": "along c", "isotope": "191Ir", "quadrupole_coupling_size_MHz": 147, "highest_NQR_line_MHz": 73.7}}}, "ground_state": {"method": "r²SCAN", "program": "dft", "energy_above_hull_meV_per_atom": 11, "magnetic_order": "none"}, "notes_on_the_results": {"notes": ["By Löwdin's projections in the DFT code, Ir's d orbitals hold 8.12 electrons, and dxy + dx²−y² − (dxz + dyz)/2 − dz² is −0.11, with z along the axis of Vzz. These counts move charge from anions to cations, so they compare only between sites with like neighbours, and to about 0.03 electron. A positive imbalance makes Vzz more positive, but uneven p orbitals, which aren't counted, often outweigh it.", "The gradient at Ir is less sure than the known error says.", "At Ca and Zr, a coarser mesh of k-points may change the gradient by up to a quarter, or by 0.04 × 10²¹ V/m² where it is small."]}, "run_times": {"this_property": ["r²SCAN single point with electric field gradients (4 atoms, 12,672 k-points): 31 s on 4 vCPUs (AMD EPYC).", "r²SCAN single point with electric field gradients on a coarser k-mesh as a check (4 atoms, 5,184 k-points): 32 s on 4 vCPUs (Intel Xeon).", "r²SCAN single point (4 atoms, 2,700 k-points): 17 s on 4 vCPUs (AMD EPYC).", "Together these used 5.3 vCPU-minutes."]}}